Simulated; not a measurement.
{"formula": "In3GaP4", "space_group": "P-43m", "property": "point defect", "of": {"defect": "Sn on In's site"}, "method": {"name": "DD-RSH-CAM supercell at one k-point, with the atoms held where r²SCAN left them after a search in PBEsol, and corrected for its size", "program": "VASP 6.6.1, with our DFT code for the band gap and the permittivities, and pydefect 0.10.1 for the correction", "known_error": "Seventeen donors' levels were 0.19 eV from measured ones on average, but the six deeper than 0.1 eV were 0.4 off and the worst 1.7."}, "notes": ["Charges from +1 to −1 were calculated, in a supercell of 48 atoms whose images lie 10.0 Å apart. There, at one mean-value k-point, away from Γ, VASP relaxed eight defect structures with PBEsol, and then, with r²SCAN, the best at each charge that the defect held. A relaxation stops, often at its first step in the second functional, once it is predicted to gain under 4 meV more in the first or 8 meV in the second, and that gain is counted. One that runs out of steps may have up to 50 meV left. The size correction (after Kumagai and Oba) uses a static permittivity of 12.5.", "A DX centre isn't ruled out, since the search has missed that deep state of charge −1 in other such donors. Only the nearest neighbours are listed, so longer bonds may be left out.", "A shallow level's depth isn't the hybrid's own, since the model takes its mass and permittivity from the study in r²SCAN.", "The remaining notes are on the crystal's structure and ground state.", "The gap in r²SCAN is typically 20 to 30% too narrow, by our tests."], "values": {"host_band_gap_eV": 1.62, "stable_charges": [1, 0], "transition_levels": [{"charges": "+1/0", "above_valence_band_eV": 1.62, "below_conduction_band_eV": 0.0, "kind": "shallow donor"}]}, "structure": {"cell": {"a": 5.792}, "sites": [["In", "3c", 0, 0.5, 0.5], ["Ga", "1a", 0, 0, 0], ["P", "4e", 0.2388, 0.2388, 0.2388]], "relaxed_in": "r²SCAN", "starting_structure": "a calculated one from the Alexandria database"}, "ground_state": {"method": "r²SCAN", "program": "our DFT code", "energy_above_hull_meV_per_atom": 19, "magnetic_order": "none"}, "notes_on_the_results": {"notes": ["VASP then ran DD-RSH-CAM on two of the defect's structures and on the perfect cell, with the atoms held. Those are the states that were stable in r²SCAN or might become so, and the hybrid hasn't tested any other charge. The valence-band top is the perfect cell's highest level, moved by r²SCAN's step from its k-point to the true top, and the gap of 1.6 eV is DD-RSH-CAM's by our DFT code. DD-RSH-CAM's share of exact exchange falls from 100% at short range to 10% at long range, which is the inverse of the crystal's electronic permittivity, and is half way between at 0.4 Å.", "As the Fermi level rises through the gap, the defect's charge goes from +1 to 0. (+1/0) is shallow: no deeper state of its electron was found, and a hydrogen-like model with a calculated band mass of 0.11 free-electron masses binds it by under 0.01 eV. No negative state was found to be stable in the gap.", "Counting from the valence-band top, the study from r²SCAN's energies, in HSE06's gap of 1.6 eV, has (+1/0) shallow, under 0.01 eV from the conduction-band bottom by a hydrogen-like model.", "At a charge of +1, it has 4 P at 2.52 Å, where In had 4 P at 2.55 Å."]}, "run_times": {"this_property": ["Our DFT code, r²SCAN DFPT permittivity and Born charges with their ground state (8 atoms, 108 k-points, 500-point k-mesh for the density and further k-points of its own for the field's response): 40 s on 4 vCPUs (AMD EPYC).", "Our DFT code, RPA@r²SCAN dielectric matrix at one q-point with its ground state (8 atoms, 4 k-points, 811 empty bands, 150 eV screening cutoff): 13 s on 16 vCPUs (AMD EPYC).", "Our DFT code, DD-RSH-CAM single point (8 atoms, 5×5×5 k-mesh): 34 s on 16 vCPUs (AMD EPYC).", "Our DFT code, DD-RSH-CAM's screened stand-in single point with band energies (8 atoms, 5×5×5 k-mesh, bands at 2 k-points): 42 s on 16 vCPUs (AMD EPYC).", "Our DFT code, r²SCAN single point (8 atoms, 54 k-points): 4 s on 4 vCPUs (Intel Xeon 6975P-C).", "Our DFT code, HSE06 single point with band energies (8 atoms, 5×5×5 k-mesh, bands at 2 k-points): 37 s on 16 vCPUs (AMD EPYC).", "Our DFT code, r²SCAN single point with band energies (8 atoms, 5×5×5 k-mesh, bands at 4 k-points): 7 s on 4 vCPUs (AMD EPYC).", "Our DFT code, r²SCAN DFPT Γ-point phonons, permittivity and Born charges with their ground state (8 atoms, 108 k-points, 500-point k-mesh for the density and further k-points of its own for the field's response): 28 s on 16 vCPUs (AMD EPYC).", "pydefect, finite-size charge corrections, 8 runs: 2 to 3 s each on 4 vCPUs (AMD EPYC), summing to 17 s.", "Its runs, timed or not, include those on the perfect crystal, and the semilocal search for the defect's structures."]}}